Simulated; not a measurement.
{"formula": "CaPO3F·2H2O", "space_group": "P-1", "property": "Seebeck coefficient against doping and temperature", "of": {"carriers": "holes"}, "method": {"name": "Boltzmann equation at a constant relaxation time, on r²SCAN's bands with spin–orbit coupling and without rVV10", "program": "The DFT code and BoltzTraP2 26.3.1", "known_error": "In our only tests with gaps over 1 eV in r²SCAN, on three oxides and TiCoSb, whose gaps reach 2.2 eV, it fell short of all 14 measured coefficients, typically by a third."}, "notes": ["BoltzTraP2 interpolated the bands from 213 k-points that symmetry leaves distinct, and misses further points near the edges by about 1 meV.", "Each mass is that of one parabolic band with as many holes and the same conductivity or Seebeck coefficient.", "The values without an axis are for grains of all orientations side by side. In so low a symmetry the axes are the conductivity's principal ones, which are found anew at each doping and temperature.", "While one sign of carrier conducts, the coefficient depends on how the relaxation time changes with energy, and not on its length. The second set of values has scattering in proportion to the density of states, which in doped crystals missed measurements by more, nearly always falling short, and sometimes had the wrong sign.", "Doping only moves the Fermi level in the static crystal's bands, which is crude at 10²¹ per cm³. Phonon drag and polarons are left out, and whether the crystal can be so doped or so heated isn't calculated.", "The remaining notes are on the crystal's structure and ground state.", "The gap in r²SCAN+rVV10 is typically 20 to 30% too narrow, by our tests."], "caution": "Some of these results are doubtful; see the notes after them.", "values": {"net_doping_per_cm3": [1e+18, 1e+19, 1e+20, 1e+21], "seebeck_coefficient_microvolt_per_K": {"300 K": [758, 559, 361, 159], "600 K": [793, 594, 395, 193], "900 K": [814, 616, 417, 217]}, "seebeck_coefficient_with_scattering_by_density_of_states_microvolt_per_K": {"300 K": [746, 548, 350, 157], "600 K": [795, 596, 398, 198], "900 K": [820, 622, 423, 223]}, "seebeck_coefficient_by_axis_microvolt_per_K": {"best conducting": {"300 K": [755, 556, 357, 154], "600 K": [786, 587, 388, 185], "900 K": [806, 608, 409, 208]}, "second": {"300 K": [763, 564, 366, 171], "600 K": [804, 606, 407, 206], "900 K": [824, 626, 427, 225]}, "third": {"300 K": [768, 569, 370, 168], "600 K": [811, 613, 414, 215], "900 K": [838, 640, 442, 242]}}, "conductivity_over_relaxation_time_1e18_per_ohm_m_s": {"300 K": [0.0034, 0.034, 0.34, 3.1], "600 K": [0.0024, 0.024, 0.24, 2.2], "900 K": [0.0018, 0.018, 0.18, 1.7]}, "conductivity_over_relaxation_time_by_axis_1e18_per_ohm_m_s": {"best conducting": {"300 K": [0.0071, 0.071, 0.71, 6.5], "600 K": [0.0048, 0.048, 0.47, 4.3], "900 K": [0.0035, 0.035, 0.34, 3.2]}, "second": {"300 K": [0.002, 0.02, 0.2, 1.8], "600 K": [0.0015, 0.015, 0.15, 1.4], "900 K": [0.0012, 0.012, 0.12, 1.1]}, "third": {"300 K": [0.0011, 0.011, 0.11, 1.0], "600 K": [0.00088, 0.0088, 0.087, 0.82], "900 K": [0.00074, 0.0074, 0.073, 0.7]}}, "fermi_level_below_the_valence_band_top_eV": {"300 K": [-0.18, -0.12, -0.06, 0.01], "600 K": [-0.4, -0.28, -0.16, -0.03], "900 K": [-0.63, -0.45, -0.28, -0.09]}, "conductivity_mass_in_electron_masses": {"300 K": [8.3, 8.3, 8.3, 9.1], "600 K": [12, 12, 12, 13], "900 K": [16, 16, 16, 17]}, "seebeck_mass_in_electron_masses": {"300 K": [7.7, 7.7, 7.6, 6.6], "600 K": [5.1, 5.1, 5.0, 4.5], "900 K": [4.0, 4.0, 4.0, 3.7]}, "highest_power_factor_over_relaxation_time_1e10_W_per_m_K2_s": {"300 K": 8.2, "600 K": 8.1, "900 K": 7.8}, "doping_at_that_power_factor_per_cm3": {"300 K": 7e+20, "600 K": 1e+21, "900 K": 1e+21}, "seebeck_coefficient_at_that_power_factor_microvolt_per_K": {"300 K": 190, "600 K": 197, "900 K": 217}, "gap_of_these_bands_eV": 6.02}, "structure": {"cell": {"a": 5.702, "b": 5.96, "c": 8.252, "alpha": 109.26, "beta": 92.33, "gamma": 113.85}, "sites": [["Ca", "2i", 0.0251, 0.3282, 0.1493], ["H", "2i", 0.1129, 0.8656, 0.3668], ["H", "2i", 0.1937, 0.7764, 0.5101], ["H", "2i", 0.2255, 0.2943, 0.4785], ["H", "2i", 0.394, 0.2122, 0.3395], ["P", "2i", 0.4445, 0.1494, 0.8469], ["O", "2i", 0.0804, 0.7103, 0.3949], ["O", "2i", 0.2528, 0.1493, 0.967], ["O", "2i", 0.2238, 0.2152, 0.3549], ["O", "2i", 0.2692, 0.6963, 0.0671], ["O", "2i", 0.3601, 0.8678, 0.7162], ["F", "2i", 0.4128, 0.3066, 0.7306]], "relaxed_in": "r²SCAN+rVV10", "starting_structure": "a measured one from the Crystallography Open Database"}, "ground_state": {"method": "r²SCAN+rVV10", "program": "dft", "energy_above_hull_meV_per_atom": 27, "magnetic_order": "none"}, "notes_on_the_results": {"notes": ["The holes are so heavy that they may hop rather than move in bands, which the calculation assumes.", "The bands have a gap of 6.02 eV, against a gap of 6.02 eV without spin–orbit coupling.", "Within 0.3 eV of their top, the valence bands have maxima at the zone-boundary point k = (0, 0.5, 0) (one valley) and at Γ (one valley, 0.17 eV lower). Here k is in the reciprocal axes of the conventional cell. Valleys with a barrier of under 15 meV between them count as one.", "The highest power factor is sought among the dopings of 10¹⁷ to 10²¹ per cm³ that give the coefficient the carriers' own sign, and leave the Fermi level within 0.5 eV of the gap. At 900 K it is still rising at one of those limits.", "The remaining notes are on the crystal's structure and ground state.", "Its volume ends 5% smaller than in the measured structure from which it began. The calculation leaves out thermal and zero-point expansion."]}, "run_times": {"this_property": ["r²SCAN single point (24 atoms, 48 k-points): 14 s on 4 vCPUs (AMD EPYC).", "r²SCAN single point (24 atoms, 168 k-points): 15 s on 16 vCPUs (AMD EPYC).", "r²SCAN single point with band energies, 2 runs (24 atoms, 48 k-points): 7 s (bands at 30 k-points) and 15 s (bands at 176 k-points) on 16 vCPUs (AMD EPYC).", "r²SCAN+SOC single point with band energies, 3 runs (24 atoms, 48 k-points): from 25 s (bands at 32 k-points) to 90 s (bands at 136 k-points) on 16 vCPUs (Intel Xeon), summing to 2.8 min.", "BoltzTraP2, band interpolation and Boltzmann transport (24 atoms, 9 bands, 213 irreducible k-points): 7 s on 4 vCPUs (AMD EPYC).", "BoltzTraP2, band interpolation and search for valleys (24 atoms, 9 bands, 213 irreducible k-points): 3 s on 4 vCPUs (AMD EPYC).", "Together these used 57 vCPU-minutes."]}}